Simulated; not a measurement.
{"defect": "interstitial Zn", "place": "1.0 Å into the amorphous InGaZn₄O₇ from interface 2, amorphous InGaZn₄O₇ over amorphous HfO₂", "stack": "amorphous HfO₂ on amorphous InGaZn₄O₇", "series": ["interstitial Zn in a stack of amorphous HfO₂ on amorphous InGaZn₄O₇, by its depth at interface 2, amorphous InGaZn₄O₇ over amorphous HfO₂"], "model": "The clean cell has 263 atoms and is 11.0 × 11.0 Å in the plane. It repeats 14 Å of amorphous InGaZn₄O₇ and 12 Å of amorphous HfO₂, with no vacuum. The periodic stack has 14 Å of amorphous InGaZn₄O₇ and 12 Å of amorphous HfO₂, with two abrupt interfaces and no hydrogen. Both glasses were melted and quenched together, with walls to keep their cations from mixing, on the learned potential NEP89, and then annealed on the learned potential PET-MAD, while a restraint kept the layers from polarising along the normal. This one was chosen from 10 that r²SCAN relaxed, by their energies, gaps, built-in fields and odd coordinations. r²SCAN aged it by keeping whichever of 560 local disturbances lowered it, and relaxed its atoms and its period at a fixed area. It is one model of many possible local structures.", "method": "Plane-wave PAW DFT in our DFT code, with waves that fade out about a cutoff of 510 eV and end at 561, the one k-point (¼, ¼, ¼) and 0.01 eV of Gaussian smearing. The meta-GGA r²SCAN and the screened hybrid HSE06 each relaxed all the atoms, at a fixed lattice. The learned potential PET-MAD, which knows no charge, relaxed 82 starts near this site and proposed 32 forms. Rough neutral single points, and then the relaxed states' orbitals, suggested which charges could be stable with the Fermi level between about -0.2 and 4.1 eV on HSE06's scale below. No charge past ±4 was tried, nor past ±2 in a cell that differs from the clean one only by an O atom or an added H. r²SCAN relaxed the likeliest forms, and some that were built by rule, with the charge +2, +1 or 0. In each charge that it held, it also relaxed any new form among the lowest two that another learned potential found from those forms and 32 or more distortions. That search had two rounds, whose starts and forms are counted together, repeats included. The second had more and other distortions, and handed up to twice as many forms to r²SCAN. HSE06 relaxed the lowest of them and further starts, with the charge +2 or +1. Each charge's lowest state was then solved again, in every functional, with a free spin and a search for lower electronic states. A charge counts only if it stays at the defect. Its periodic images are removed by this study's own solution of Komsa and Pasquarello's model, with a Gaussian charge and a fitted dipole between layers of calculated permittivity, lined up at the far atoms. As a check, HSE06 relaxed each state again in a cell of twice the area, without that search. A layer's band edges are calculated apart, in the same functional on a k-mesh, and lined up by the potential at its inner atoms. They are the bulk material's, and lack a thin layer's confinement, though a monolayer's are those of the lone sheet. A crystal's have r²SCAN's shift from spin–orbit coupling, which nothing else has, and a glass's lie in the tails of its bands. No energy has vibrations or temperature.", "known_errors": "Against 10 measured levels of dangling bonds at Si and SiC under SiO₂, HSE06 was 0.58 eV off on average (28% of the gap). That failed our check, as it did no better between like cases than predicting no change. On Si its +1/0 levels were on average 0.31 eV too low (28%), and its 0/−1 levels 0.13 eV too high (12%). On SiC those of a C adatom over a second-layer C, which may not be the measured centre, were 2.01 eV too high (62%). Against 46 measured levels of main-group defects in bulk crystals, placed in the middle of such stacks' channels, HSE06 gave a value for 43, and was 0.13 eV off on average (7% of the gap). That missed our marks, but beat predicting no change between like cases. Against 24 measured levels of transition metals placed likewise, HSE06 was 0.18 eV off on average (13% of the gap). That passed our check. Against 9 measured levels in insulators, which are less surely assigned, HSE06 gave a value for 7, and was 0.54 eV off on average (8% of the insulator's calculated gap), mostly too low. That missed our marks, but beat predicting no change between like cases. Against 36 measured valence offsets at insulators, HSE06 was 0.73 eV off on average (36% of their size), mostly too low. That missed our marks, but beat predicting no change between like cases. HSE06's isotropic hyperfine couplings were a median of 22% from 9 measured ones. That missed our marks, but beat predicting no change between like cases. A 4×4 k-mesh moved r²SCAN's formation energies of seven defects by up to 0.03 eV (about 1%) in a stack on Si that is 12 Å wide, and a Si vacancy's by 0.18 eV (about 5%) in one of 11 Å. The search for forms had one round unless the method says two, and it can miss a lower one, above all in a glass. After one round, a harder search put some charge over 0.1 eV lower in r²SCAN in 18 of 70 random defects, by 0.55 eV on average (19% of those formation energies) and up to 1.3. After two, a third round did so in 8 of 50 others, by 0.47 eV on average (23% of those formation energies) and up to 1.0. A state with fewer than two unpaired electrons had our DFT code's light search for lower electronic states, and its standard one lowered none of 180 such states. In 139 defects, VASP's r²SCAN levels on the same structures differed by 0.02 eV on average (0.8% of the first layer's HSE06 gap).", "notes": ["In HSE06's charge +2 the stack has rebonded well beyond the defect, and an atom over 5 Å away has moved by over 1 Å. Its energy and levels include that rearrangement.", "In HSE06's charge +2 the added atom has pushed one of the stack's own over 2 Å away. The place given is the added atom's, and the trap may lie several Å from it.", "A cell of twice the area moves HSE06's energy of charge +2 by +0.18 eV, so the values aren't converged to better than that.", "None of the other charges that were tried gave HSE06 a deep level in that range. This cell can't show a shallow level."], "conventions": "Edges, levels and orbitals count from each functional's own valence edge of amorphous InGaZn₄O₇, where that layer comes nearest to the defect. A formation energy has the Fermi level there, and exchanges atoms with hcp Zn. A solid element has its r²SCAN structure, a dense k-mesh, and no spin unless it's Cr, Mn, Fe, Co or Ni. A hybrid's energy for a metal is a doubtful zero, as the program often warned there of an unstable state, and its search lowered Co and Ni by 0.1 to 0.3 eV an atom. Atoms keep their numbers in the clean stack. The near atoms' places count from the defect's centre, with z across the layers. Each is at its periodic image nearest that, so a bond may cross the cell's edge. An IAO charge is an atom's charge in our DFT code's intrinsic atomic orbitals.", "band_edges_eV": {"HSE06": {"amorphous InGaZn₄O₇": {"valence": 0.0, "conduction": 2.47}, "amorphous HfO₂": {"valence": -0.02, "conduction": 5.53}}, "HISS": {"amorphous InGaZn₄O₇": {"valence": 0.0, "conduction": 3.4}, "amorphous HfO₂": {"valence": -0.05, "conduction": 6.3}}, "TASK": {"amorphous InGaZn₄O₇": {"valence": 0.0, "conduction": 2.25}, "amorphous HfO₂": {"valence": -0.2, "conduction": 5.12}}, "r²SCAN": {"amorphous InGaZn₄O₇": {"valence": 0.0, "conduction": 1.32}, "amorphous HfO₂": {"valence": -0.13, "conduction": 4.31}}}, "lowest held charges as the Fermi level rises through the gap of amorphous InGaZn₄O₇": {"HSE06": ["+2"], "HISS": ["+2"], "TASK": ["+2"], "r²SCAN": ["+2"]}, "charge_states": [{"charge": "+2", "formation_energy_eV": {"HSE06": -6.17, "HISS": -7.35, "r²SCAN": -4.44}, "in_HSE06": {"net_spin_moment_mu_B": 0, "atoms": [{"atom": "Zn264", "bonds_angstrom": {"O120": 1.929, "O197": 1.941, "O90": 1.955, "O223": 2.02}, "bond_angles_degrees": [94.1, 101.0, 104.8, 110.6, 117.9, 127.1], "iao_charge": 1.49}, {"atom": "Zn58", "bonds_angstrom": {"O99": 1.859, "O121": 1.951, "O223": 2.03, "O105": 2.155}, "bond_angles_degrees": [81.5, 85.7, 103.7, 125.5, 130.1, 134.7], "iao_charge": 1.49, "iao_charge_in_the_clean_stack": 1.48}, {"atom": "O90", "bonds_angstrom": {"Zn61": 1.936, "Zn264": 1.955, "Zn27": 1.97, "Zn57": 2.028}, "bond_angles_degrees": [103.6, 106.8, 107.9, 110.8, 111.1, 115.8], "iao_charge": -1.38, "iao_charge_in_the_clean_stack": -1.38}, {"atom": "O120", "bonds_angstrom": {"Zn264": 1.929, "Hf183": 1.992, "Hf160": 2.08}, "bond_angles_degrees": [110.6, 122.9, 123.7], "iao_charge": -0.92, "iao_charge_in_the_clean_stack": -0.94}, {"atom": "O197", "bonds_angstrom": {"Zn264": 1.941, "Zn51": 2.044, "In18": 2.06, "Hf148": 2.17}, "bond_angles_degrees": [93.6, 96.4, 98.4, 106.9, 126.4, 127.3], "iao_charge": -1.07, "iao_charge_in_the_clean_stack": -1.1}, {"atom": "Zn60", "bonds_angstrom": {"O208": 1.911, "O252": 1.92, "O74": 2.033, "O222": 2.256}, "bond_angles_degrees": [83.1, 100.2, 105.0, 106.7, 111.4, 136.2], "iao_charge": 1.48, "iao_charge_in_the_clean_stack": 1.48}, {"atom": "O223", "bonds_angstrom": {"Zn41": 1.975, "Zn264": 2.02, "Zn58": 2.03, "In13": 2.134}, "bond_angles_degrees": [90.9, 97.2, 101.7, 105.7, 111.8, 138.3], "iao_charge": -1.25, "iao_charge_in_the_clean_stack": -1.25}, {"atom": "O99", "bonds_angstrom": {"Zn58": 1.859, "Zn54": 1.875, "Hf155": 2.063}, "bond_angles_degrees": [98.1, 126.3, 134.5], "iao_charge": -1.14, "iao_charge_in_the_clean_stack": -0.88}], "new_bonds_angstrom": {"Ga3–O67": 2.14, "Zn58–O99": 1.86, "Zn58–O105": 2.15, "Zn58–O121": 1.95, "Zn59–O122": 2.27, "Zn60–O74": 2.03, "O90–Zn264": 1.95, "O120–Zn264": 1.93, "O133–Hf144": 2.71, "Hf155–O202": 2.14, "Hf179–O198": 2.49, "O197–Zn264": 1.94, "O223–Zn264": 2.02}, "broken_bonds_angstrom": {"Zn58–O90": 3.64, "Zn58–O120": 3.35, "Zn58–O197": 4.82, "Zn60–O223": 3.5, "O99–Hf147": 3.45, "O119–Hf171": 2.98, "Hf173–O202": 3.53}, "largest_move_of_a_host_atom_angstrom": {"within 5 Å": 3.11, "beyond": 1.12}, "included_correction_for_periodic_images_eV": 0.12, "near_atoms_angstrom": {"Zn264": [0.0, 0.0, 0.0], "O120": [0.89, 0.15, -1.7], "O197": [-0.52, 1.87, 0.05], "O90": [-1.16, -1.55, 0.29], "O223": [1.48, -0.37, 1.33], "O141": [-1.58, -0.97, -2.36], "Zn58": [2.47, -1.9, 0.43], "Zn51": [-1.83, 2.08, 1.6], "Zn61": [-2.89, -1.0, 0.95], "Zn27": [-0.45, -2.7, 1.73], "O188": [-2.81, 1.43, -0.88], "Zn41": [2.93, 0.97, 1.2], "Zn57": [-1.49, -2.72, -1.34], "Hf183": [2.68, 1.01, -1.91], "O257": [2.39, 2.49, -0.04], "Hf160": [-0.09, 0.04, -3.53], "In18": [0.66, 3.45, 0.67], "Hf148": [-1.62, 2.97, -1.45], "O99": [2.82, -2.04, -1.39], "O121": [1.59, -3.04, 1.75], "In13": [1.71, -1.29, 3.24], "O252": [-0.3, 2.85, 2.66], "Zn54": [1.72, -2.84, -2.67], "Zn60": [0.86, 1.94, 3.88], "O222": [2.92, 2.1, 2.96], "O208": [0.97, 0.19, 4.65], "Hf155": [4.79, -1.42, -1.35], "O105": [4.54, -2.47, 0.56], "O74": [1.6, 3.35, 5.15]}}, "change of HSE06's formation energy in a cell of twice the area, eV": 0.18, "higher_forms_without_the_electronic_search": {"r²SCAN": [{"eV_higher": 0.86, "net_spin_moment_mu_B": 0, "new_bonds_angstrom": {"In18–O226": 2.5, "Zn30–O263": 2.25, "Zn51–O93": 2.1, "Zn54–O120": 2.15, "Zn58–O121": 1.98, "Zn58–O244": 2.12, "Zn60–O74": 2.04, "O90–Zn264": 1.91, "O120–Zn264": 2.13, "Hf171–O202": 2.76, "Hf179–O198": 2.71, "Hf183–O197": 2.3, "O197–Zn264": 1.92, "O223–Zn264": 2.15}, "broken_bonds_angstrom": {"Zn51–O197": 3.54, "Zn58–O90": 3.33, "Zn58–O197": 3.88, "Zn60–O223": 3.25, "O119–Hf171": 3.15, "Hf147–O229": 2.87}}]}}], "charges_tried_and_not_held": {"HSE06": {"+1": "an electron lay in the stack's own empty states, wholly or in part"}, "r²SCAN": {"+1": "an electron lay in the stack's own empty states, wholly or in part", "0": "an electron lay in the stack's own empty states, wholly or in part"}}, "agreement_of_the_functionals": {"formation_energies_of_one_sign": "1 of 1"}, "run_times": ["r²SCAN relaxation in our DFT code, 7 runs (263 to 264 atoms): 108 to 798 s each on 16 vCPUs (AMD EPYC, Intel Xeon).", "search of the defect's forms with the learned potential PET-MAD, 2 runs (264 atoms): 353 to 659 s each on 16 vCPUs (AMD EPYC, Intel Xeon).", "r²SCAN single point with a search for lower states in our DFT code (263 atoms): 173 s on 32 vCPUs (AMD EPYC).", "r²SCAN rough single points on the proposed forms in our DFT code, 8 runs (264 atoms): 237 to 404 s each on 16 vCPUs (AMD EPYC 9755, Intel Xeon).", "relaxations with a learned potential, and not DFT, 2 runs (264 atoms): 12 to 14 s each on one shared H100.", "r²SCAN single point with a search for lower states in our DFT code (264 atoms): 19 s on one H100.", "r²SCAN relaxation in our DFT code, 5 runs (263 to 264 atoms): 16 to 21 s each on one H100.", "HSE06 relaxation in our DFT code, 2 runs (263 to 526 atoms): 42 to 44 s each on one H200.", "HSE06 single point with a search for lower states in our DFT code (263 atoms): 1,211 s on 32 vCPUs (AMD EPYC).", "HSE06 relaxation in our DFT code, 3 runs (264 to 527 atoms): 31 to 90 s each on one H100.", "HSE06 single point with a search for lower states in our DFT code (264 atoms): 63 s on one H100.", "HISS single point with a search for lower states in our DFT code (264 atoms): 81 s on one H100.", "HISS single point with a search for lower states in our DFT code (263 atoms): 1,617 s on 32 vCPUs (AMD EPYC).", "TASK single point with a search for lower states in our DFT code (264 atoms): 19 s on one H100.", "TASK single point with a search for lower states in our DFT code (263 atoms): 174 s on 32 vCPUs (AMD EPYC)."]}